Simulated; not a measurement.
{"series": "Guests put into the same voids of amorphous Zr₄₁Si₁₁N₄₈, in which only the guest changes", "guest": "Sn", "host": "amorphous Zr₄₁Si₁₁N₄₈", "what": "One extra Sn atom, put in turn into each cell's roomiest void and the roomiest that lies 4.5 Å or more from that, and the lowest way that was found out of the place in which it comes to rest. That can be the site of a host atom, which it has pushed away. These are single hops, often uphill or with neighbours moving too, and not a path across the film.", "method": "Plane-wave PAW DFT in our DFT code, in neutral cells at the host's own lattice, with a Gaussian smearing of 0.1 eV and no vibrational terms. r²SCAN relaxed the atoms to about 0.025 eV/Å, and ran climbing-image elastic bands to 0.06, at the one k-point (¼, ¼, ¼) and without the program's default test that a top has only one unstable direction. Its energies are single points with a search for lower electronic states, on a shifted 2×2×2 mesh, with a smooth cutoff centred on 510 eV, and are extrapolated to no smearing. PBEsol and RPBE have the same structures, scaled to the host's volume in that functional, with no relaxation or search of their own, so a very low barrier can come out negative. They start from r²SCAN's state, or for a foreign guest from V to Ni afresh, with a moment on it.", "search": "The learned potential PET-MAD-S 1.6 let the guest fall, up to six times, to any lower state that it found within 2 Å or behind a barrier under 0.3 eV. It then pulled it in up to 16 directions until it rested in a well 2 Å or more away, and relaxed up to six of those paths. r²SCAN ran up to four of the lowest. From r²SCAN's start, another learned potential then made bands to up to 32 points around the guest, and r²SCAN ran up to three of the lowest. Where r²SCAN met a lower start, both searches proposed again from there, for up to six rounds in all. r²SCAN's lowest band from the last start that moves the guest 1.8 Å or more is given, with any that ends in a well preferred. In 1 of the voids a like guest's result pointed to a much lower path or site, so its path, or its whole structure with this guest in its place, was tried too, with more rounds from any lower start. ", "definitions": "The solution energy is the cell's with the guest, less the host's and that of an atom of the guest's element. Where the host relaxed to a lower state once the guest was taken out, that state is the reference (host_settled_by_eV). The barrier is the path's top over its start, and the top over the element is the sum of those two. Any settling of the glass along the path counts in its top and end. An element's reference is its crystal, relaxed in each functional: white (β) Sn. A rate is (kT/h) exp(−barrier/kT), with that prefactor assumed, for a guest that is already at the start. It ignores the hop back, and so is no rate of diffusion. Neighbours lie within 0.45 Å of the sum of the two covalent radii. Charges and volumes are Bader's, and are null where the program warned of unstable basins at or beside the guest, and for Be, whose charges proved erratic. Moments are Hirshfeld's, and in a host that is otherwise no magnet a small one on the cell alone may be an artefact. atoms_near lists those within 3.6 Å of the guest, by their x, y and z from it in Å. band is at the one k-point, and gives each image's distance of the guest from its start in Å, and its energy in eV. Of the other bands, an unfinished one was usually stopped as too high, so its top is no saddle, and one to no well ends under 0.05 eV below its top. band's_warnings are the program's own codes. estimated_change_at_a_relaxed_volume_eV comes from the pressures and the bulk modulus, and isn't included in any value.", "lab_check": "This missed its check. It rests on three loose measurements of Cu's activation energy, with a mark of 25% on average. The last probably includes the energy of solution, and our mean top over the element is 58% under it. We found no value that we could use for amorphous Ta–N, Ta–Si–N, Ti–Si–N, W–N or a carbide. In 32 scored cases in metallic glasses the same barrier was on average 53% off, and too low in all. So these single hops' barriers and rates shouldn't be taken for those of long-range diffusion. No solution energy was checked.", "known_errors": "Sites differ, so in nitrides and carbides a case's mean solution energy has a standard error of about 0.24 eV (34% of its typical size), and its mean barrier one of 0.23 eV (18%). In other hosts those are 0.16 eV (26%) and 0.18 eV (16%). A missed path leaves a barrier too high, and a missed site leaves a solution energy too high and usually its barrier too low. A settling of the glass that no run exposed counts as binding, and leaves a solution energy too low. The later rounds of the search lowered the first round's top by over 0.1 eV in 161 of 791 voids. In 5% of hops the motion across the top is chiefly the host's, so the barrier of the guest's own step may differ. In 15 cases, a search twice as hard from another seed moved 90 solution energies by a mean of 0.24 eV (31% of their mean size): 22 down and 14 up by over 0.1 eV, and at worst by 2.0. It moved 88 barriers by a mean of 0.29 eV (22% of their mean size): 22 down and 24 up by over 0.1 eV, and at worst by 2.5. It moved those 15 cases' mean barriers by a mean of 0.16 eV (12% of their mean size). Going from the one k-point to the mesh moved 1309 barriers of voids and vacancies by a mean of 0.05 eV (5% of their mean size), and a 3×3×3 mesh then moved 16 voids' barriers by a mean of 0.02 eV (1% of their mean size). VASP's r²SCAN, on the same structures, differed from 23 barriers by a mean of 0.005 eV (0.5% of their mean size). The test of a top's order left 13 voids' barriers unchanged, 12 of them in metallic glasses. Three more, in trial cells of nitrides, gave no comparison, as the repeat found a lower start. No larger cell was tried.", "the_host": {"cells": "3 periodic cells with no surface, chosen from four or five for a low energy and no strong Bragg peak, though so small a cell can be partly ordered or demixed. Learned potentials quenched them from the melt (NEP89, under 1 GPa, at about 100 and 500 K/ps; PET-MAD-S 1.6 at about 200 K/ps), with springs to keep hot anions from pairing. The learned PET-MAD-S 1.6 annealed each briefly and kept whichever of 430 or more local disturbances, swaps of unlike atoms among them, lowered it, and r²SCAN relaxed it to about zero stress. Such a glass can still settle further, and a deposited film can be more porous, less pure or crystalline.", "atoms_in_a_cell": {"N": 54, "Si": 12, "Zr": 46}, "in_r²SCAN_without_spin": {"density_g_cm3": 5.44, "one_cell's_rough_bulk_modulus_GPa": 140, "states_at_the_Fermi_level_per_eV_and_atom": 0.15}}, "over_the_voids": {"solution_energy_eV": {"count": 6, "mean": {"r²SCAN": 1.18, "PBEsol": 0.88}, "r²SCAN's_range": [2.1], "r²SCAN's_standard_error": 0.32, "methods'_agreement_beyond_0.05_eV": {"on_each_member's_sign": {"agree": 6, "disagree": 0}, "on_each_pair's_order": {"agree": 13, "disagree": 1, "too_close_to_tell": 1}}}, "barrier_eV": {"count": 6, "mean": {"r²SCAN": 1.06, "PBEsol": 1.0, "RPBE": 0.89}, "r²SCAN's_range": [0.44], "r²SCAN's_standard_error": 0.24, "methods'_agreement_beyond_0.05_eV": {"on_each_member's_sign": {"agree": 6, "disagree": 0}, "on_each_pair's_order": {"agree": 13, "disagree": 1, "too_close_to_tell": 1}}}, "top_over_the_element_eV": {"count": 6, "mean": {"r²SCAN": 2.24, "PBEsol": 1.88, "RPBE": 2.18}, "r²SCAN's_range": [1.83, 2.71], "r²SCAN's_standard_error": 0.12, "methods'_agreement_beyond_0.05_eV": {"on_each_member's_sign": {"agree": 6, "disagree": 0}, "on_each_pair's_order": {"agree": 9, "disagree": 2, "too_close_to_tell": 4}}}}, "voids": [{"cell": 1, "solution_energy_eV": {"r²SCAN": 1.97, "PBEsol": 1.56, "RPBE": 2.06}, "barrier_eV": {"r²SCAN": 0.44, "PBEsol": 0.43, "RPBE": 0.38}, "top_over_the_element_eV": {"r²SCAN": 2.41, "PBEsol": 1.99, "RPBE": 2.44}, "end_over_start_eV": {"r²SCAN": -0.11, "PBEsol": -0.07, "RPBE": -0.04}, "log10_of_the_hop's_rate_per_s": {"100 °C": {"r²SCAN": 7.0, "PBEsol": 7.1, "RPBE": 7.8, "spread": 0.8}, "400 °C": {"r²SCAN": 9.9, "PBEsol": 9.9, "RPBE": 10.3, "spread": 0.4}}, "in_r²SCAN": {"start's_distance_from_the_void_Å": 1.5, "at_the_start": {"neighbours": {"N": {"count": 1, "shortest_Å": 2.37, "mean_Å": 2.37}, "Si": {"count": 1, "shortest_Å": 2.68, "mean_Å": 2.68}, "Zr": {"count": 6, "shortest_Å": 2.85, "mean_Å": 3.0}}, "charge_e": -0.31, "volume_Å³": 24.8, "moment_μB": 0.0}, "host_atoms_displaced_over_1_Å_at_the_start": {"N": 1}, "rise_in_the_cell's_pressure_on_insertion_GPa": 0.9, "estimated_change_at_a_relaxed_volume_eV": {"solution_energy": -0.03, "barrier": -0.02}, "at_the_top": {"neighbours": {"Si": {"count": 2, "shortest_Å": 2.65, "mean_Å": 2.66}, "Zr": {"count": 6, "shortest_Å": 2.79, "mean_Å": 3.08}}, "charge_e": -0.57, "volume_Å³": 26.9, "moment_μB": 0.0}, "moving_most_across_the_top": "N, 4.4 Å from the guest", "at_the_end": {"neighbours": {"Si": {"count": 2, "shortest_Å": 2.65, "mean_Å": 2.67}, "Zr": {"count": 7, "shortest_Å": 2.73, "mean_Å": 3.0}}, "charge_e": -1.03, "volume_Å³": 27.7, "moment_μB": 0.0}, "jump_Å": 2.12, "neighbours_left_behind": 3, "other_atoms_that_moved_over_1_Å": ["Si 1.7", "N 1.4"], "band": [[0.0, 0.0], [0.1, 0.13], [0.3, 0.45], [0.6, 0.5], [0.8, 0.51], [1.0, 0.5], [1.5, 0.32], [2.0, -0.06], [2.1, -0.14]], "other_bands'_tops_eV": ["0.51", "0.54", "1.01 (unfinished)", "1.06 (unfinished)"], "moved_with_spin": false, "rise_in_the_cell's_pressure_from_start_to_top_GPa": 0.29}}, {"cell": 1, "solution_energy_eV": {"r²SCAN": 2.1, "PBEsol": 1.79, "RPBE": 2.25}, "barrier_eV": {"r²SCAN": 0.61, "PBEsol": 0.49, "RPBE": 0.47}, "top_over_the_element_eV": {"r²SCAN": 2.71, "PBEsol": 2.28, "RPBE": 2.72}, "end_over_start_eV": {"r²SCAN": 0.03, "PBEsol": 0.02, "RPBE": -0.02}, "log10_of_the_hop's_rate_per_s": {"100 °C": {"r²SCAN": 4.6, "PBEsol": 6.3, "RPBE": 6.5, "spread": 1.9}, "400 °C": {"r²SCAN": 8.6, "PBEsol": 9.5, "RPBE": 9.6, "spread": 1.0}}, "host_settled_by_eV": {"r²SCAN": 0.08}, "in_r²SCAN": {"start's_distance_from_the_void_Å": 0.7, "at_the_start": {"neighbours": {"N": {"count": 1, "shortest_Å": 2.25, "mean_Å": 2.25}, "Si": {"count": 1, "shortest_Å": 2.89, "mean_Å": 2.89}, "Zr": {"count": 6, "shortest_Å": 2.81, "mean_Å": 3.01}}, "charge_e": -0.47, "volume_Å³": 25.5, "moment_μB": 0.0}, "host_atoms_displaced_over_1_Å_at_the_start": {"Zr": 1}, "rise_in_the_cell's_pressure_on_insertion_GPa": 1.38, "estimated_change_at_a_relaxed_volume_eV": {"solution_energy": -0.07, "barrier": -0.02}, "at_the_top": {"neighbours": {"Si": {"count": 1, "shortest_Å": 2.47, "mean_Å": 2.47}, "Zr": {"count": 6, "shortest_Å": 2.83, "mean_Å": 3.02}}, "charge_e": -0.76, "volume_Å³": 27.0, "moment_μB": 0.0}, "moving_most_across_the_top": "the guest", "at_the_end": {"neighbours": {"Si": {"count": 1, "shortest_Å": 2.54, "mean_Å": 2.54}, "Zr": {"count": 6, "shortest_Å": 2.92, "mean_Å": 3.09}}, "charge_e": -0.8, "volume_Å³": 28.8, "moment_μB": 0.0}, "jump_Å": 2.62, "neighbours_left_behind": 4, "other_atoms_that_moved_over_1_Å": ["Si 1.9", "Zr 1.4"], "band": [[0.0, 0.0], [0.2, -0.02], [0.7, 0.07], [1.2, 0.45], [1.8, 0.55], [2.1, 0.63], [2.5, 0.22], [2.5, 0.27], [2.6, 0.06]], "band's_warnings": ["neb_end_point"], "other_bands'_tops_eV": ["2.32 (unfinished)", "3.04 (unfinished)", "0.82 (unfinished)"], "moved_with_spin": false, "rise_in_the_cell's_pressure_from_start_to_top_GPa": 0.23}}, {"cell": 2, "took_the_site_of_a_host_atom": "Si", "solution_energy_eV": {"r²SCAN": 0.7, "PBEsol": 0.31, "RPBE": 0.82}, "end_over_start_eV": {"RPBE": 1.06}, "log10_of_the_hop's_rate_per_s": {"100 °C": {"r²SCAN": -6.9, "PBEsol": -6.7, "RPBE": -4.4, "spread": 2.5}, "400 °C": {"r²SCAN": 2.2, "PBEsol": 2.3, "RPBE": 3.6, "spread": 1.4}}, "in_r²SCAN": {"start's_distance_from_the_void_Å": 1.8, "at_the_start": {"neighbours": {"Si": {"count": 1, "shortest_Å": 2.65, "mean_Å": 2.65}, "Zr": {"count": 5, "shortest_Å": 3.0, "mean_Å": 3.11}}, "charge_e": -0.65, "volume_Å³": 30.6, "moment_μB": 0.0, "atoms_near": "Si 2.34 -0.22 1.23; Si 2.78 0.39 -1.04; Zr 0.77 1.48 -2.49; Zr 1.66 2.39 0.81; Zr -1.04 -1.44 -2.57; Zr 2.04 -2.36 -0.57; N -2.29 -1.96 -1.08; Zr -0.94 -3.12 0.17; N -0.71 -2.32 2.22; Si 0.78 -1.61 2.83; N -2.84 -0.26 1.99; Si -0.55 3.38 -0.69; N 0.47 -0.08 3.57"}, "host_atoms_displaced_over_1_Å_at_the_start": {"N": 1, "Si": 2}, "rise_in_the_cell's_pressure_on_insertion_GPa": 0.92, "estimated_change_at_a_relaxed_volume_eV": {"solution_energy": -0.03, "barrier": -0.05}, "at_the_top": {"neighbours": {"Si": {"count": 2, "shortest_Å": 2.57, "mean_Å": 2.59}, "Zr": {"count": 6, "shortest_Å": 2.89, "mean_Å": 3.24}}, "charge_e": -0.29, "volume_Å³": 26.1, "moment_μB": 0.0}, "moving_most_across_the_top": "Si, 2.6 Å from the guest", "at_the_end": {"neighbours": {"Si": {"count": 2, "shortest_Å": 2.52, "mean_Å": 2.63}, "Zr": {"count": 5, "shortest_Å": 2.84, "mean_Å": 3.13}}, "charge_e": -0.46, "volume_Å³": 28.0, "moment_μB": 0.0}, "jump_Å": 2.05, "neighbours_left_behind": 3, "other_atoms_that_moved_over_1_Å": ["Si 2.5", "N 1.3"], "band": [[0.0, 0.0], [0.8, 0.69], [1.6, 1.08], [1.9, 0.93], [1.9, 0.91], [1.9, 1.43], [2.0, 1.23]], "other_bands'_tops_eV": ["1.55", "1.79 (unfinished)", "2.49 (unfinished)", "5.54 (unfinished)", "3.82 (unfinished)"], "moved_with_spin": false, "rise_in_the_cell's_pressure_from_start_to_top_GPa": 0.56}}, {"cell": 2, "solution_energy_eV": {"r²SCAN": 0.62, "PBEsol": 0.2, "RPBE": 0.72}, "barrier_eV": {"r²SCAN": 1.21, "PBEsol": 1.09, "RPBE": 1.18}, "top_over_the_element_eV": {"r²SCAN": 1.83, "RPBE": 1.9}, "end_over_start_eV": {"r²SCAN": 0.91, "PBEsol": 1.03, "RPBE": 1.04}, "log10_of_the_hop's_rate_per_s": {"100 °C": {"r²SCAN": -3.4, "PBEsol": -1.8, "RPBE": -3.1, "spread": 1.6}, "400 °C": {"r²SCAN": 4.1, "PBEsol": 5.0, "RPBE": 4.3, "spread": 0.9}}, "host_settled_by_eV": {"r²SCAN": 0.15}, "in_r²SCAN": {"start's_distance_from_the_void_Å": 1.7, "at_the_start": {"neighbours": {"N": {"count": 1, "shortest_Å": 2.29, "mean_Å": 2.29}, "Si": {"count": 1, "shortest_Å": 2.6, "mean_Å": 2.6}, "Zr": {"count": 7, "shortest_Å": 2.88, "mean_Å": 3.16}}, "charge_e": -0.24, "volume_Å³": 27.3, "moment_μB": 0.0, "cell's_moment_μB": 0.2}, "host_atoms_displaced_over_1_Å_at_the_start": {"Si": 2, "Zr": 1}, "rise_in_the_cell's_pressure_on_insertion_GPa": 0.95, "estimated_change_at_a_relaxed_volume_eV": {"solution_energy": -0.07, "barrier": 0.04}, "at_the_top": {"neighbours": {"N": {"count": 1, "shortest_Å": 2.38, "mean_Å": 2.38}, "Zr": {"count": 4, "shortest_Å": 3.04, "mean_Å": 3.12}}, "charge_e": 0.13, "volume_Å³": 26.1, "moment_μB": 0.0, "cell's_moment_μB": 0.1, "atoms_near": "N -2.05 -0.42 -1.14; N -1.06 2.35 -0.89; N 2.69 -0.90 0.01; Si -2.08 1.22 -1.77; Zr 2.59 1.15 1.10; Zr -1.47 -2.61 -0.58; Zr 1.82 -1.86 1.79; N 0.52 -3.12 0.46; Si -0.69 -0.90 3.01; N -0.22 -2.08 -2.45; Si -0.23 3.18 0.46; Zr 1.68 -2.38 -1.42; N 1.32 2.89 1.26"}, "moving_most_across_the_top": "the guest", "at_the_end": {"neighbours": {"N": {"count": 1, "shortest_Å": 2.48, "mean_Å": 2.48}, "Zr": {"count": 5, "shortest_Å": 2.85, "mean_Å": 3.12}}, "charge_e": -0.19, "volume_Å³": 27.7, "moment_μB": 0.0, "cell's_moment_μB": 0.6}, "jump_Å": 2.88, "neighbours_left_behind": 7, "other_atoms_that_moved_over_1_Å": ["Si 1.5"], "band": [[0.0, 0.0], [0.5, 0.36], [1.0, 0.8], [1.4, 0.76], [1.7, 0.73], [2.3], [2.6, 0.93], [2.9, 0.8]], "other_bands'_tops_eV": ["1.08", "1.08", "3.60 (unfinished)", "4.81 (unfinished)"], "moved_with_spin": false, "rise_in_the_cell's_pressure_from_start_to_top_GPa": -0.39}}, {"cell": 3, "solution_energy_eV": {"r²SCAN": 1.51, "PBEsol": 1.16, "RPBE": 1.56}, "barrier_eV": {"r²SCAN": 0.71, "PBEsol": 0.87, "RPBE": 0.37}, "top_over_the_element_eV": {"r²SCAN": 2.22, "PBEsol": 2.03, "RPBE": 1.93}, "end_over_start_eV": {"PBEsol": 0.43, "RPBE": -0.04}, "log10_of_the_hop's_rate_per_s": {"100 °C": {"r²SCAN": 3.3, "PBEsol": 1.2, "RPBE": 7.9, "spread": 6.7}, "400 °C": {"r²SCAN": 7.8, "PBEsol": 6.7, "RPBE": 10.4, "spread": 3.7}}, "host_settled_by_eV": {"r²SCAN": 0.29}, "in_r²SCAN": {"start's_distance_from_the_void_Å": 1.1, "at_the_start": {"neighbours": {"N": {"count": 2, "shortest_Å": 2.39, "mean_Å": 2.45}, "Si": {"count": 2, "shortest_Å": 2.62, "mean_Å": 2.7}, "Zr": {"count": 5, "shortest_Å": 3.12, "mean_Å": 3.31}}, "charge_e": -0.07, "volume_Å³": 27.7, "moment_μB": 0.0}, "host_atoms_displaced_over_1_Å_at_the_start": {"N": 1, "Zr": 2}, "rise_in_the_cell's_pressure_on_insertion_GPa": 1.33, "estimated_change_at_a_relaxed_volume_eV": {"solution_energy": 0.02, "barrier": -0.18}, "at_the_top": {"neighbours": {"Si": {"count": 2, "shortest_Å": 2.55, "mean_Å": 2.55}, "Zr": {"count": 6, "shortest_Å": 2.8, "mean_Å": 3.09}}, "charge_e": -0.73, "volume_Å³": 27.5, "moment_μB": 0.0}, "moving_most_across_the_top": "Si, 2.5 Å from the guest", "at_the_end": {"neighbours": {"Si": {"count": 2, "shortest_Å": 2.54, "mean_Å": 2.56}, "Zr": {"count": 6, "shortest_Å": 2.84, "mean_Å": 3.07}}, "charge_e": -0.75, "volume_Å³": 27.4, "moment_μB": 0.0}, "jump_Å": 2.65, "neighbours_left_behind": 5, "other_atoms_that_moved_over_1_Å": ["Si 1.7"], "band": [[0.0, 0.0], [0.1, 0.13], [0.5, 0.36], [1.2, 0.55], [1.6, 0.58], [2.0, 0.68], [2.3, 0.74], [2.4, 0.42], [2.6, 0.21]], "other_bands'_tops_eV": ["0.74", "0.76", "1.06 (unfinished)", "1.07 (unfinished)", "1.40 (unfinished)"], "moved_with_spin": false, "rise_in_the_cell's_pressure_from_start_to_top_GPa": 1.8}}, {"cell": 3, "took_the_site_of_a_host_atom": "Si", "doubts": ["Some of these results are doubtful; see the notes after them."], "barrier_eV": {"PBEsol": 1.68, "RPBE": 1.65}, "end_over_start_eV": {"PBEsol": 1.04, "RPBE": 1.08}, "log10_of_the_hop's_rate_per_s": {"100 °C": {"r²SCAN": -13.3, "PBEsol": -9.8, "RPBE": -9.4, "spread": 3.9}, "400 °C": {"r²SCAN": -1.4, "PBEsol": 0.6, "RPBE": 0.8, "spread": 2.2}}, "in_r²SCAN": {"start's_distance_from_the_void_Å": 2.1, "at_the_start": {"neighbours": {"Si": {"count": 1, "shortest_Å": 2.59, "mean_Å": 2.59}, "Zr": {"count": 6, "shortest_Å": 2.79, "mean_Å": 3.06}}, "charge_e": -0.9, "volume_Å³": 30.9, "moment_μB": 0.0, "atoms_near": "Si -1.69 -0.29 1.93; Zr -2.55 0.23 -1.11; Zr 2.76 0.87 0.02; Zr -1.60 2.42 1.10; Zr 1.86 -2.30 -0.99; Zr -1.65 -2.70 0.25; N 2.59 -0.31 -1.82; N -0.23 -2.86 -1.43; N 2.23 1.31 1.93; Zr 0.51 0.82 3.13; Si 0.81 -2.93 1.56"}, "host_atoms_displaced_over_1_Å_at_the_start": {"N": 1, "Si": 1}, "rise_in_the_cell's_pressure_on_insertion_GPa": 2.28, "estimated_change_at_a_relaxed_volume_eV": {"solution_energy": -0.18, "barrier": -0.14}, "at_the_top": {"neighbours": {"N": {"count": 1, "shortest_Å": 2.28, "mean_Å": 2.28}, "Si": {"count": 2, "shortest_Å": 2.55, "mean_Å": 2.56}, "Zr": {"count": 5, "shortest_Å": 2.86, "mean_Å": 3.06}}, "charge_e": -0.03, "volume_Å³": 22.2, "moment_μB": 0.0}, "moving_most_across_the_top": "Zr, 2.9 Å from the guest", "at_the_end": {"neighbours": {"N": {"count": 1, "shortest_Å": 2.26, "mean_Å": 2.26}, "Si": {"count": 2, "shortest_Å": 2.57, "mean_Å": 2.58}, "Zr": {"count": 5, "shortest_Å": 2.83, "mean_Å": 3.03}}, "charge_e": 0.12, "volume_Å³": 21.0, "moment_μB": 0.0}, "jump_Å": 2.87, "neighbours_left_behind": 4, "other_atoms_that_moved_over_1_Å": ["Zr 1.4"], "band": [[0.0, 0.0], [0.2, 0.12], [0.9, 0.85], [1.4, 1.13], [1.7, 1.13], [2.2, 1.36], [2.7, 1.59], [2.8, 1.97], [2.8, 1.52], [2.9, 1.29]], "other_bands'_tops_eV": ["2.36 (unfinished)", "2.81 (unfinished)", "2.82 (unfinished)"], "proposed_paths_that_gave_no_band": 1, "moved_with_spin": false, "rise_in_the_cell's_pressure_from_start_to_top_GPa": 0.72}, "notes_on_the_results": {"doubts": ["The motion across the top is chiefly that of other atoms, so the barrier of the hopping atom's own step may differ."]}}], "run_times": ["a search for paths on the learned potential PET-MAD-S 1.6 (113 atoms): 2,851 s on 16 vCPUs (AMD EPYC).", "r²SCAN relaxations and elastic bands in our DFT code, for a guest in a void, 19 runs (113 atoms): 31 to 97 s each on one H100.", "searches for saddles and their ends with a learned potential, and not DFT, 9 runs (113 atoms): 31 to 76 s each on one shared H100.", "a search for paths on the learned potential PET-MAD-S 1.6, 3 runs (113 atoms): 1,630 to 3,127 s each on 4 vCPUs (AMD EPYC, AMD EPYC 9755).", "searches for lower electronic states, and single points in r²SCAN, PBEsol and RPBE, in our DFT code, 9 runs (112 to 113 atoms): 26 to 135 s each on one H100.", "r²SCAN relaxation of an element's crystal in our DFT code (2 atoms): 33 s on 8 vCPUs (AMD EPYC).", "PBEsol relaxation of an element's crystal in our DFT code (2 atoms): 26 s on 8 vCPUs (AMD EPYC).", "RPBE relaxation of an element's crystal in our DFT code (2 atoms): 28 s on 8 vCPUs (AMD EPYC).", "searches for lower electronic states, and single points in r²SCAN, PBEsol and RPBE, in our DFT code, 3 runs (112 atoms): 25 to 44 s each on one H200."]}